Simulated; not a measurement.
{"stack_from_the_bottom_up": "NiSi(010) | 7 atomic planes of N-terminated TiN(111) | NiSi(010)", "subject": "The electrical resistance and the adhesion of a thin crystalline layer between two conductors, as at the floor of a via in a chip's wiring.", "series": ["Conductors on both sides of 7 atomic planes of N-terminated TiN(111) (what changes is the conductor, and with it the match of the lattices)", "NiSi(010) | 7 atomic planes of N-terminated TiN(111) | another conductor (what changes is that conductor, and with it the match of the lattices)", "Liners between two crystals of NiSi(010) (what changes is the liner, which is one sheet, a film of about 1 nm, or a few such films)"], "method": {"structure": "Plane-wave PAW r²SCAN in our DFT code, at 0 K, with a smooth cutoff centred on 510 eV and no spin–orbit coupling. The slab has 329 atoms and 115 Å², with vacuum beyond it and a dipole correction. Its crystals share one plane lattice, at which each bulk was relaxed along the normal. Each lead's outer planes keep that bulk's spacing, and the upper ones move as one block. The rest was relaxed with 8 k-points in the plane and 0.2 eV of Gaussian smearing, without spin.", "search": "The learned potentials PET-MAD-XS and PET-MAD proposed forms, in 765 relaxations and short anneals. Those varied each crystal's translation and twin, and the number of each lead's atoms at its face (by whole formula units), which come from or go to its bulk. 2 of 2 independent searches ended within 0.01 J/m² of PET-MAD's lowest. r²SCAN relaxed 6 forms, and the lowest that kept both leads' crystals whole is given. The faces, their terminations and orientation, and the repeat were chosen, and not searched. The interfaces were kept sharp, so mixing and reaction weren't tried.", "resistance": "Landauer transmission at zero bias between two semi-infinite perfect crystals, from plane-wave PAW DFT in our DFT code, in r²SCAN, PBEsol and LAK (the meta-GGA of Lebeda, Aschebrock and Kümmel), all on one structure. The junction's potential comes from a slab of 521 atoms, with about 15 Å or more of each crystal, k-points that span 38 Å or more, a Gaussian smearing of 0.1 eV and no search for lower electronic states. Each crystal's potential comes from a bulk run of its own. The plane waves fade out smoothly around 510 eV in r²SCAN, 480 eV in PBEsol and 570 eV in LAK. The conductance per area, G, is averaged over the electrons' energies at 300 K, with the atoms at rest, and is summed over 52 inequivalent k-points in r²SCAN, on a fixed mesh of 10×10. With G₁ and G₂ the perfect crystals' ballistic conductances, the specific resistance is 1/G − (1/G₁ + 1/G₂)/2, a formula that takes the arriving electrons' directions to be randomised. 1 fΩ m² is 10⁻¹⁵ Ω m².", "adhesion": "The work of adhesion parts two materials. A bare lead is left with a perfect, pure face, for which any atoms come from or go to its bulk, and a film stays on its other side. The stack has the same layers from both ends, so only its upper side was parted. Each half keeps the stack's plane lattice, and was shaken and relaxed by r²SCAN, with no search for reconstructions. The energies are single points with 16 k-points and 0.15 eV of smearing, extrapolated to none, each with a search for lower electronic states, which tries other magnetic orders in r²SCAN only. PBEsol and RPBE use r²SCAN's structures, scaled evenly to their own mean volume of the two leads."}, "checks_and_errors": {"resistance": "This method missed its lab check. On sharp joins of 27 pairs of elemental metals, the main method differed from the resistances measured in cold, mostly sputtered multilayers by a factor of 1.8 on average, with 16 too high, and several off by over threefold. A magnet counted by a quarter of the sum of its two spins' resistances. Without the 4 pairs that mix most in those samples the mean factor was 1.6. Where two pairs' measurements differ by over 75%, it ordered them rightly 83% of the time. Through a layer of h-BN it was many orders of magnitude under the one measurement, whose transferred sheet may not have been in clean contact. We found no usable measurement for a conducting liner, a residue or a compound's join. As a second code, SIESTA with TBtrans repeated 88 of our smaller junctions in PBEsol, on the same structures and by the same formula. Of those, 53 had a liner or residue, and 81 were drawn at random. It gave no result on 2 more. It hadn't finished 2 more. Our DFT code's whole resistance differed from SIESTA's by a median 1.9%, and by at most 17%.", "adhesion": "Works of adhesion missed our lab check, on 12 similar pairs, nearly all with Cu. Clean cells at 0 K differed from the measurements, most of which were made hot, by 99% of their size on average (10 too high).", "our_tests_of_these_stacks": "In 12 stacks, longer leads with refined k-points moved the resistance by under 4%, but by 9% through graphene. In eight, denser k-points moved the work by under 1%. Relaxing 4 Å more of each lead moved the work by up to 3%, and the resistance by up to 4% in six joins and by 5, 9 and 21% through three crystalline films. In 11 such stacks drawn at random, a search of twice the effort from another seed found a form over 0.01 J/m² lower once, by 0.08 J/m². The match matters more: Mo(001) | TiN(001) | Mo(001) had about three times the resistance and twice the adhesion with Mo[100] along TiN[110], atom for atom, as with their cube axes aligned, at 8:9 cells. ", "limits": "The film has no vacancies or grain boundaries, and its atoms are at rest, so it lacks a real film's own resistivity, and its resistance needn't rise with its thickness. A real liner is often amorphous, off its formula or oxidised. A small repeat has no widely spaced misfit dislocations, and fixes the crystals' orientation and strain."}, "layers_in_r²SCAN": {"lower NiSi": {"crystal": "MnP type", "axes_of_its_indices_A": [5.1, 3.3, 5.6], "surface_cells": 4, "principal_strains_in_the_plane_percent": [2.0, -1.2], "strain_along_the_normal_percent": -0.6}, "TiN": {"crystal": "rock salt", "surface_cells": 15, "principal_strains_in_the_plane_percent": [2.5, -3.7], "height_from_its_lowest_atom_to_its_highest_A": 7.76, "mean_and_largest_distance_of_an_atom_from_its_crystal's_site_A": [0.1, 0.26], "least_angle_between_its_closest_rows_of_metal_or_Si_atoms_and_those_of_the_crystal_below_deg": 5}, "upper NiSi": {"crystal": "MnP type", "axes_of_its_indices_A": [5.1, 3.3, 5.6], "surface_cells": 4, "principal_strains_in_the_plane_percent": [2.0, -1.2], "strain_along_the_normal_percent": -0.6, "least_angle_between_its_closest_rows_of_metal_or_Si_atoms_and_those_of_the_crystal_below_deg": 5}, "atoms_added_to_the_lower_and_the_upper_lead's_perfect_face": [0, 0]}, "resistance": {"by_method": {"r²SCAN": {"specific_resistance_fOhm_m2": 4.78, "conductance_per_fOhm_m2": 0.1528, "perfect_crystal's_ballistic_conductance_per_fOhm_m2": 0.566, "percent_of_channels_reflected": 73.0, "change_in_the_resistance_on_every_other_k_point_percent": -1.4}, "PBEsol": {"specific_resistance_fOhm_m2": 4.37, "conductance_per_fOhm_m2": 0.1638, "perfect_crystal's_ballistic_conductance_per_fOhm_m2": 0.577, "percent_of_channels_reflected": 71.6, "change_in_the_resistance_on_every_other_k_point_percent": -1.1}, "LAK": {"specific_resistance_fOhm_m2": 4.98, "conductance_per_fOhm_m2": 0.1478, "perfect_crystal's_ballistic_conductance_per_fOhm_m2": 0.559, "percent_of_channels_reflected": 73.6, "change_in_the_resistance_on_every_other_k_point_percent": -1.6}}, "range_across_methods_as_percent_of_their_mean": 12.9, "what_it_adds_to_a_via_of_10_by_10_nm_in_r²SCAN_ohm": 47.8}, "adhesion": {"TiN | upper NiSi": {"work_of_adhesion_J_m2": {"r²SCAN": 2.54, "PBEsol": 2.99, "RPBE": 1.77}, "work_functions_of_the_parted_faces_in_r²SCAN_eV": {"lower half": 6.91, "upper half": 4.82}}}, "other_low_forms": [{"r²SCAN_energy_over_the_given_form_J_m2": 0.038, "r²SCAN_specific_resistance_fOhm_m2": 4.83, "doubts": ["Some of these results are doubtful; see the notes after them."], "notes_on_the_results": {"doubts": ["In r²SCAN: a crystal's potential in the slab strays from its bulk's by over 0.15 eV somewhere, so the slab may be too short."]}}], "with_copper_for_comparison": {"Cu(111) | 7 atomic planes of N-terminated TiN(111) | Cu(111)": {"specific_resistance_fOhm_m2": {"r²SCAN": 2.62, "PBEsol": 2.2, "LAK": 2.89}, "work_of_adhesion_J_m2": {"r²SCAN": 1.85, "PBEsol": 2.19, "RPBE": 0.94}}}, "bonds_and_charges_in_r²SCAN": {"lower NiSi | TiN": {"spacing_of_the_two_first_layers_A": 1.59, "their_ranges_of_heights_A": [0.98, 0.43], "pairs_of_the_two_materials": {"Si-N": {"shortest_A": 1.72, "within_2.18_A": {"per_nm2": 10.5, "mean_A": 1.79}}, "Si-Ti": {"shortest_A": 2.79, "within_3.07_A": {"per_nm2": 7.0, "mean_A": 2.86}}, "Ni-N": {"shortest_A": 1.84, "within_2.41_A": {"per_nm2": 7.0, "mean_A": 1.96}}, "Ni-Ti": {"shortest_A": 2.7, "within_3.3_A": {"per_nm2": 7.8, "mean_A": 2.97}}}, "atoms_at_the_interface": {"lower NiSi": {"Ni": {"atoms": 7, "mean_bader_charge_e": -0.15}, "Si": {"atoms": 8, "mean_bader_charge_e": 1.49}}, "TiN": {"N": {"atoms": 15, "mean_bader_charge_e": -1.78}}}}, "TiN | upper NiSi": {"spacing_of_the_two_first_layers_A": 1.59, "their_ranges_of_heights_A": [0.43, 0.98], "pairs_of_the_two_materials": {"N-Si": {"shortest_A": 1.72, "within_2.18_A": {"per_nm2": 10.5, "mean_A": 1.79}}, "N-Ni": {"shortest_A": 1.84, "within_2.41_A": {"per_nm2": 7.0, "mean_A": 1.96}}, "Ti-Si": {"shortest_A": 2.79, "within_3.07_A": {"per_nm2": 7.0, "mean_A": 2.85}}, "Ti-Ni": {"shortest_A": 2.7, "within_3.3_A": {"per_nm2": 7.8, "mean_A": 2.97}}}, "atoms_at_the_interface": {"TiN": {"N": {"atoms": 15, "mean_bader_charge_e": -1.78}}, "upper NiSi": {"Ni": {"atoms": 7, "mean_bader_charge_e": -0.15}, "Si": {"atoms": 8, "mean_bader_charge_e": 1.49}}}}, "the leads' deeper relaxed planes": {"lower NiSi": {"Ni": {"atoms": 25, "mean_bader_charge_e": -0.54}, "Si": {"atoms": 24, "mean_bader_charge_e": 0.56}}, "upper NiSi": {"Ni": {"atoms": 25, "mean_bader_charge_e": -0.54}, "Si": {"atoms": 24, "mean_bader_charge_e": 0.56}}}, "net_bader_charge_e_per_nm2": {"lower NiSi": 9.4, "TiN": -18.8, "upper NiSi": 9.4}}, "notes": ["In r²SCAN, PBEsol and LAK: a crystal's potential in the slab strays from its bulk's by over 0.15 eV somewhere, so the slab may be too short."], "structure": {"about": "The relaxed slab. Its first 48 atoms and its next 48 are perfect crystal, which the lower and the upper lead continue.", "cell_A": [[10.4115, 0.0, 0.0], [-0.1383, 11.0209, 0.0], [0.0, 0.0, 44.0]], "atoms_A": [["Si", 1.551, 6.521, 9.822], ["Si", 1.62, 1.01, 9.822], ["Si", 6.756, 6.521, 9.822], ["Si", 6.826, 1.01, 9.822], ["Si", 4.182, 4.679, 9.822], ["Si", 4.113, 10.189, 9.822], ["Si", 9.388, 4.679, 9.822], ["Si", 9.319, 10.189, 9.822], ["Ni", 0.7, 3.188, 9.822], ["Ni", 0.631, 8.699, 9.822], ["Ni", 5.906, 3.188, 9.822], ["Ni", 5.837, 8.699, 9.822], ["Ni", 3.317, 2.5, 9.822], ["Ni", 3.248, 8.01, 9.822], ["Ni", 8.523, 2.5, 9.822], ["Ni", 8.453, 8.01, 9.822], ["Si", 2.327, 3.761, 8.161], ["Si", 2.258, 9.271, 8.161], ["Si", 7.533, 3.761, 8.161], ["Si", 7.464, 9.271, 8.161], ["Si", 4.959, 1.919, 8.161], ["Si", 4.89, 7.429, 8.161], ["Si", 10.165, 1.919, 8.161], ["Si", 10.096, 7.429, 8.161], ["Ni", 3.193, 5.94, 8.161], ["Ni", 3.262, 0.429, 8.161], ["Ni", 8.399, 5.94, 8.161], ["Ni", 8.468, 0.429, 8.161], ["Ni", 5.809, 5.251, 8.161], ["Ni", 5.74, 10.761, 8.161], ["Ni", 0.603, 5.251, 8.161], ["Ni", 0.534, 10.761, 8.161], ["Si", 1.551, 6.521, 6.5], ["Si", 1.62, 1.01, 6.5], ["Si", 6.756, 6.521, 6.5], ["Si", 6.826, 1.01, 6.5], ["Si", 4.182, 4.679, 6.5], ["Si", 4.113, 10.189, 6.5], ["Si", 9.388, 4.679, 6.5], ["Si", 9.319, 10.189, 6.5], ["Ni", 0.7, 3.188, 6.5], ["Ni", 0.631, 8.699, 6.5], ["Ni", 5.906, 3.188, 6.5], ["Ni", 5.837, 8.699, 6.5], ["Ni", 3.317, 2.5, 6.5], ["Ni", 3.248, 8.01, 6.5], ["Ni", 8.523, 2.5, 6.5], ["Ni", 8.453, 8.01, 6.5], ["Ni", 4.131, 4.416, 33.548], ["Ni", 4.062, 9.926, 33.548], ["Ni", 9.337, 4.416, 33.548], ["Ni", 9.267, 9.926, 33.548], ["Ni", 1.514, 5.104, 33.548], ["Ni", 1.445, 10.615, 33.548], ["Ni", 6.72, 5.104, 33.548], ["Ni", 6.651, 10.615, 33.548], ["Si", 3.281, 1.083, 33.548], ["Si", 3.211, 6.594, 33.548], ["Si", 8.486, 1.083, 33.548], ["Si", 8.417, 6.594, 33.548], ["Si", 0.649, 2.925, 33.548], ["Si", 0.58, 8.436, 33.548], ["Si", 5.855, 2.925, 33.548], ["Si", 5.785, 8.436, 33.548], ["Ni", 1.638, 1.664, 35.209], ["Ni", 1.569, 7.175, 35.209], ["Ni", 6.844, 1.664, 35.209], ["Ni", 6.775, 7.175, 35.209], ["Ni", 9.433, 2.353, 35.209], ["Ni", 9.364, 7.864, 35.209], ["Ni", 4.228, 2.353, 35.209], ["Ni", 4.159, 7.864, 35.209], ["Si", 2.504, 3.844, 35.209], ["Si", 2.435, 9.354, 35.209], ["Si", 7.71, 3.844, 35.209], ["Si", 7.641, 9.354, 35.209], ["Si", 10.284, 5.685, 35.209], ["Si", 10.353, 0.175, 35.209], ["Si", 5.078, 5.685, 35.209], ["Si", 5.147, 0.175, 35.209], ["Ni", 4.131, 4.416, 36.87], ["Ni", 4.062, 9.926, 36.87], ["Ni", 9.337, 4.416, 36.87], ["Ni", 9.267, 9.926, 36.87], ["Ni", 1.514, 5.104, 36.87], ["Ni", 1.445, 10.615, 36.87], ["Ni", 6.72, 5.104, 36.87], ["Ni", 6.651, 10.615, 36.87], ["Si", 3.281, 1.083, 36.87], ["Si", 3.211, 6.594, 36.87], ["Si", 8.486, 1.083, 36.87], ["Si", 8.417, 6.594, 36.87], ["Si", 0.649, 2.925, 36.87], ["Si", 0.58, 8.436, 36.87], ["Si", 5.855, 2.925, 36.87], ["Si", 5.785, 8.436, 36.87], ["N", 9.274, 7.45, 18.155], ["N", 1.694, 6.651, 18.091], ["N", 4.464, 5.946, 18.08], ["N", 7.239, 5.343, 18.077], ["N", 10.021, 4.533, 18.07], ["N", 2.388, 3.758, 18.226], ["N", 5.179, 3.045, 18.1], ["N", 7.983, 2.262, 18.207], ["N", 0.474, 1.463, 18.147], ["N", 3.08, 0.686, 18.004], ["N", 5.806, 0.219, 17.807], ["N", 8.598, 10.441, 18.127], ["N", 0.992, 9.852, 18.054], ["N", 3.766, 9.081, 18.026], ["N", 6.501, 8.172, 18.239], ["Ti", 8.138, 8.699, 19.124], ["Ti", 0.512, 8.058, 18.989], ["Ti", 3.34, 7.304, 19.081], ["Ti", 6.071, 6.524, 19.251], ["Ti", 8.883, 5.809, 19.206], ["Ti", 1.274, 4.999, 19.162], ["Ti", 4.026, 4.294, 19.233], ["Ti", 6.817, 3.591, 19.08], ["Ti", 9.63, 2.764, 19.031], ["Ti", 2.006, 2.145, 19.27], ["Ti", 4.772, 1.452, 19.251], ["Ti", 7.55, 0.643, 19.227], ["Ti", 10.169, 10.897, 19.334], ["Ti", 2.558, 10.147, 19.388], ["Ti", 5.379, 9.376, 19.266], ["N", 7.707, 6.974, 20.48], ["N", 0.078, 6.243, 20.425], ["N", 2.866, 5.528, 20.435], ["N", 5.664, 4.78, 20.464], ["N", 8.424, 4.037, 20.417], ["N", 0.783, 3.277, 20.443], ["N", 3.592, 2.574, 20.508], ["N", 6.355, 1.858, 20.465], ["N", 9.144, 1.115, 20.468], ["N", 1.546, 0.362, 20.534], ["N", 4.202, 10.687, 20.474], ["N", 6.969, 9.942, 20.456], ["N", 9.75, 9.163, 20.443], ["N", 2.099, 8.429, 20.406], ["N", 4.895, 7.734, 20.448], ["Ti", 6.553, 8.227, 21.665], ["Ti", 9.343, 7.493, 21.645], ["Ti", 1.674, 6.764, 21.606], ["Ti", 4.46, 6.026, 21.676], ["Ti", 7.262, 5.245, 21.747], ["Ti", 10.032, 4.499, 21.685], ["Ti", 2.417, 3.803, 21.685], ["Ti", 5.213, 3.106, 21.685], ["Ti", 7.983, 2.36, 21.624], ["Ti", 0.374, 1.58, 21.695], ["Ti", 3.16, 0.841, 21.764], ["Ti", 5.902, 0.112, 21.725], ["Ti", 8.554, 10.399, 21.705], ["Ti", 0.952, 9.662, 21.713], ["Ti", 3.743, 8.964, 21.657], ["N", 6.101, 6.49, 22.902], ["N", 8.89, 5.747, 22.906], ["N", 1.241, 5.031, 22.862], ["N", 4.051, 4.328, 22.927], ["N", 6.821, 3.568, 22.953], ["N", 9.581, 2.825, 22.906], ["N", 1.967, 2.077, 22.935], ["N", 4.756, 1.362, 22.946], ["N", 7.538, 0.632, 22.891], ["N", 10.212, 10.892, 22.922], ["N", 2.596, 10.197, 22.964], ["N", 5.357, 9.463, 22.928], ["N", 8.137, 8.684, 22.914], ["N", 0.493, 7.939, 22.896], ["N", 3.287, 7.243, 22.836], ["Ti", 4.938, 7.729, 24.036], ["Ti", 7.694, 6.962, 24.144], ["Ti", 0.061, 6.153, 24.119], ["Ti", 2.827, 5.46, 24.1], ["Ti", 5.615, 4.841, 24.339], ["Ti", 8.428, 4.014, 24.29], ["Ti", 0.808, 3.311, 24.137], ["Ti", 3.559, 2.606, 24.209], ["Ti", 6.362, 1.797, 24.164], ["Ti", 9.174, 1.081, 24.119], ["Ti", 1.494, 0.301, 24.289], ["Ti", 4.183, 10.569, 24.381], ["Ti", 6.969, 9.927, 24.246], ["Ti", 9.727, 9.25, 24.104], ["Ti", 2.137, 8.479, 23.982], ["N", 4.36, 6.142, 25.223], ["N", 7.262, 5.343, 25.163], ["N", 10.066, 4.56, 25.27], ["N", 2.446, 3.848, 25.145], ["N", 5.224, 3.071, 25.301], ["N", 8.006, 2.262, 25.294], ["N", 0.369, 1.66, 25.291], ["N", 3.14, 0.954, 25.279], ["N", 5.971, 0.155, 25.215], ["N", 8.606, 10.454, 25.131], ["N", 0.929, 9.545, 25.344], ["N", 3.703, 8.774, 25.316], ["N", 6.509, 8.185, 25.244], ["N", 9.439, 7.386, 25.563], ["N", 1.753, 6.918, 25.367], ["Ni", 2.903, 5.752, 28.154], ["Ni", 4.093, 9.749, 27.005], ["Ni", 9.406, 4.368, 27.12], ["Ni", 8.988, 10.298, 26.922], ["Ni", 1.33, 4.469, 26.519], ["Ni", 1.241, 10.224, 27.238], ["Ni", 6.873, 5.135, 27.006], ["Ni", 6.512, 10.712, 26.981], ["Si", 3.155, 0.735, 26.99], ["Si", 3.362, 7.16, 26.27], ["Si", 8.121, 1.495, 26.847], ["Si", 8.681, 6.584, 27.045], ["Si", 0.435, 2.388, 26.867], ["Si", 0.585, 8.003, 26.26], ["Si", 5.458, 3.272, 27.006], ["Si", 6.048, 8.484, 26.896], ["Ni", 1.635, 1.492, 28.544], ["Ni", 1.394, 7.642, 28.304], ["Ni", 6.718, 1.718, 28.587], ["Ni", 6.905, 7.212, 28.522], ["Ni", 9.373, 2.276, 28.572], ["Ni", 9.37, 7.98, 28.699], ["Ni", 4.19, 2.206, 28.527], ["Ni", 4.299, 7.746, 28.431], ["Si", 2.453, 3.623, 28.379], ["Si", 2.666, 9.405, 28.721], ["Si", 7.688, 3.815, 28.576], ["Si", 7.661, 9.479, 28.577], ["Si", 0.288, 5.678, 28.386], ["Si", 10.229, 0.1, 28.655], ["Si", 5.201, 5.597, 28.411], ["Si", 5.117, 0.084, 28.597], ["Ni", 4.086, 4.421, 30.113], ["Ni", 4.121, 9.883, 30.367], ["Ni", 9.41, 4.461, 30.074], ["Ni", 9.235, 9.93, 30.393], ["Ni", 1.535, 5.043, 30.248], ["Ni", 1.442, 10.623, 30.306], ["Ni", 6.717, 5.136, 30.227], ["Ni", 6.617, 10.6, 30.296], ["Si", 3.308, 1.044, 30.272], ["Si", 3.113, 6.705, 30.184], ["Si", 8.44, 1.077, 30.251], ["Si", 8.449, 6.596, 30.222], ["Si", 0.673, 2.884, 30.181], ["Si", 0.606, 8.459, 30.268], ["Si", 5.805, 2.967, 30.219], ["Si", 5.825, 8.374, 30.193], ["Ni", 1.649, 1.676, 31.903], ["Ni", 1.579, 7.158, 31.914], ["Ni", 6.853, 1.701, 31.882], ["Ni", 6.771, 7.145, 31.899], ["Ni", 9.442, 2.379, 31.875], ["Ni", 9.373, 7.839, 31.896], ["Ni", 4.235, 2.371, 31.893], ["Ni", 4.175, 7.833, 31.881], ["Si", 2.52, 3.839, 31.887], ["Si", 2.431, 9.324, 31.92], ["Si", 7.746, 3.883, 31.849], ["Si", 7.608, 9.3, 31.928], ["Si", 10.298, 5.65, 31.839], ["Si", 10.356, 0.221, 31.93], ["Si", 5.04, 5.658, 31.831], ["Si", 5.165, 0.22, 31.943], ["Ni", 1.929, 1.853, 15.216], ["Ni", 0.601, 8.877, 16.365], ["Ni", 5.837, 3.238, 16.25], ["Ni", 6.116, 8.329, 16.449], ["Ni", 3.502, 3.136, 16.85], ["Ni", 3.452, 8.402, 16.132], ["Ni", 8.371, 2.47, 16.364], ["Ni", 8.593, 7.914, 16.39], ["Si", 1.677, 6.87, 16.381], ["Si", 1.472, 0.445, 17.1], ["Si", 7.123, 6.11, 16.523], ["Si", 6.563, 1.022, 16.326], ["Si", 4.397, 5.217, 16.503], ["Si", 4.11, 10.622, 17.11], ["Si", 9.787, 4.332, 16.364], ["Si", 9.058, 10.143, 16.474], ["Ni", 3.197, 6.113, 14.827], ["Ni", 3.299, 10.984, 15.068], ["Ni", 8.525, 5.888, 14.783], ["Ni", 8.338, 0.393, 14.848], ["Ni", 5.871, 5.329, 14.799], ["Ni", 5.733, 10.646, 14.672], ["Ni", 0.642, 5.399, 14.844], ["Ni", 0.395, 10.88, 14.938], ["Si", 2.379, 3.982, 14.991], ["Si", 2.028, 9.22, 14.649], ["Si", 7.556, 3.79, 14.794], ["Si", 7.444, 9.147, 14.794], ["Si", 4.544, 1.927, 14.984], ["Si", 5.014, 7.506, 14.715], ["Si", 10.042, 2.007, 14.959], ["Si", 10.126, 7.521, 14.773], ["Ni", 0.746, 3.184, 13.257], ["Ni", 0.572, 8.743, 13.004], ["Ni", 5.833, 3.143, 13.296], ["Ni", 5.869, 8.696, 12.977], ["Ni", 3.296, 2.562, 13.121], ["Ni", 3.251, 8.002, 13.063], ["Ni", 8.526, 2.469, 13.143], ["Ni", 8.487, 8.026, 13.074], ["Si", 1.524, 6.561, 13.098], ["Si", 1.718, 0.9, 13.186], ["Si", 6.803, 6.528, 13.119], ["Si", 6.794, 1.009, 13.149], ["Si", 4.159, 4.721, 13.189], ["Si", 4.087, 10.167, 13.103], ["Si", 9.438, 4.638, 13.151], ["Si", 9.279, 10.251, 13.177], ["Ni", 3.182, 5.928, 11.467], ["Ni", 3.253, 0.446, 11.456], ["Ni", 8.39, 5.903, 11.488], ["Ni", 8.472, 0.46, 11.471], ["Ni", 5.801, 5.225, 11.496], ["Ni", 5.731, 10.786, 11.474], ["Ni", 0.597, 5.233, 11.478], ["Ni", 0.518, 10.792, 11.489], ["Si", 2.312, 3.766, 11.483], ["Si", 2.262, 9.301, 11.45], ["Si", 7.497, 3.721, 11.521], ["Si", 7.497, 9.325, 11.443], ["Si", 4.945, 1.955, 11.531], ["Si", 4.887, 7.384, 11.441], ["Si", 10.203, 1.946, 11.539], ["Si", 10.078, 7.385, 11.427]]}, "run_times": ["r²SCAN relaxation of a bulk crystal, in our DFT code, 2 runs (2 to 8 atoms): 5 to 35 s each on 8 vCPUs (AMD EPYC).", "r²SCAN relaxation of the bulk crystals on their common plane lattice, in our DFT code (2 atoms): 149 s on 16 vCPUs (AMD EPYC).", "search for the stack's forms with the learned potentials PET-MAD-XS and PET-MAD, 2 runs (329 atoms): 2,991 to 4,390 s each on 32 vCPUs (AMD EPYC, Intel Xeon).", "r²SCAN relaxation of the stack, in our DFT code, 6 runs (325 to 331 atoms): 47 to 64 s each on one H200.", "r²SCAN single point of a strained bulk crystal, in our DFT code (8 atoms): 101 s on 16 vCPUs (AMD EPYC).", "r²SCAN single point, in our DFT code, 4 runs (112 to 329 atoms): 42 to 175 s each on one H200.", "r²SCAN relaxation of one of the parted halves, in our DFT code (217 atoms): 31 s on one H100.", "PBEsol relaxation of a bulk crystal, in our DFT code (8 atoms): 32 s on 16 vCPUs (AMD EPYC).", "PBEsol single point, in our DFT code, 3 runs (112 to 329 atoms): 27 to 177 s each on one H200.", "RPBE relaxation of a bulk crystal, in our DFT code (8 atoms): 27 s on 16 vCPUs (AMD EPYC).", "RPBE single point, in our DFT code, 3 runs (112 to 329 atoms): 34 to 110 s each on one H200.", "r²SCAN relaxation of one of the parted halves, in our DFT code (112 atoms): 12 s on one H200.", "r²SCAN transmission in our DFT code, 2 runs (521 atoms): 313 to 426 s each on one H200.", "PBEsol transmission in our DFT code (521 atoms): 201 s on one H200.", "LAK transmission in our DFT code (521 atoms): 536 s on one H200."]}